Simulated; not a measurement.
{"formula": "Cs3OsF7", "space_group": "P4/mbm", "property": "refractive index and optical absorption", "method": {"name": "r²SCAN by independent particles, moved to HSE06's gap, without excitons, local fields, phonons or spin–orbit coupling", "program": "dft", "known_error": "We have no test on magnets, and in our tests on 54 other crystals with direct gaps over 1.2 eV, it missed the refractive index measured below the gap by 3% on average."}, "notes": ["Spin–orbit coupling, which is left out, may change the gap and this spectrum.", "The onsets share the error of HSE06's gap. In our one test on a magnet of a 4d or 5d metal HSE06's gap was about 2 eV wider than the measured one, and in 44 magnetic insulators of 3d metals it missed by 0.7 eV on average.", "The remaining notes are on the crystal's structure and ground state.", "The magnetic orders were compared without spin–orbit coupling, which is strong on Os, and can change which is lowest.", "r²SCAN can choose the wrong magnetic order, or give one to a crystal that really has none."], "caution": "Some of these results are doubtful; see the notes after them.", "structure": {"cell": {"a": 8.517, "c": 6.265}, "sites": [["Cs", "2a", 0, 0, 0], ["Cs", "4h", 0.189, 0.689, 0.5], ["Os", "2d", 0, 0.5, 0], ["F", "2b", 0, 0, 0.5], ["F", "4g", 0.1636, 0.6636, 0], ["F", "8k", 0.3856, 0.8856, 0.218]], "relaxed_in": "r²SCAN", "starting_structure": "a calculated one from the Alexandria database"}, "values": {"refractive_index_at_long_wavelengths": 1.55, "electronic_permittivity": 2.41, "refractive_index_at_589_nm": 1.57, "refractive_index_at_589_nm_by_polarisation": {"across c": 1.56, "along c": 1.57}, "birefringence_at_long_wavelengths": 0.007, "birefringence_at_589_nm": 0.008, "abbe_number": null, "onset_of_direct_absorption_at_1_per_μm_eV": 6.24, "onset_above_band_gap_eV": 3.99, "onset_of_direct_absorption_at_10_per_μm_eV": 7.02, "direct_absorption_at_589_nm_per_μm": 0, "efficiency_of_an_ideal_solar_cell_0.5_μm_thick_by_direct_absorption_percent": 0.3}, "ground_state": {"method": "r²SCAN", "program": "dft", "energy_above_hull_meV_per_atom": 0, "magnetic_order": "ferromagnetic", "kind_of_order_is_decided_in_this_method": false}, "notes_on_the_results": {"notes": ["Every transition is moved up by 1.56 eV, which makes the least direct gap 2.26 eV, as in HSE06. That is also its band gap, to within 0.02 eV.", "The transition across r²SCAN's least direct gap, at Γ, is forbidden or nearly so: its Kane energy 2|p|²/m is under 0.01 eV. No transition at that point up to 3.0 eV higher has a mean Kane energy of 1 eV.", "Direct absorption that is under 1 per μm, but can still matter in a thick piece, begins at the least direct gap of 2.26 eV.", "Some polarisation reaches 1 per μm at 6.22 eV, but from 6.37 to 6.77 eV none does, and only at 6.83 eV do they all. By axis, it is first reached at 6.22 eV across c and 6.83 eV along c. In between, the strongest absorption falls back to 0.04 per μm, at 6.47 eV.", "Up to 9 eV, the mean ε₂, smoothed by 0.1 eV, has peaks of 2.0 at 7.4 eV and 0.27 at 8.3 eV.", "The mean index rises by 0.0073 from 656 to 486 nm, for an Abbe number of 77.7, which doesn't count, since the crystal absorbs at or near those wavelengths.", "Sunlight (AM1.5G) offers 9.7 mA/cm² above the band gap of 2.25 eV, of which a film 500 nm thick on a mirror, with no reflection at its front, absorbs 0.1. With only the radiative loss of a perfect absorber with that gap, a film's efficiency would be 0.3%. That is as uncertain as the absorption near the edge.", "The shift exceeds the gap that it corrects, so the strength of the absorption near the edge is uncertain. Where that absorption is strong, the index is uncertain too, even at long wavelengths. In a magnet one shift for all transitions is crude, and those within an ion's own shell, which colour many such crystals, are missing. If p, d or f levels of Os form a band edge, spin–orbit coupling mixes them, which can brighten a weak or forbidden transition, though not one that parity forbids, and can shrink the spread between polarisations.", "A weaker band lies below the main absorption, and the onset at 1 per μm may be either's.", "The remaining notes are on the crystal's structure and ground state.", "The magnetic order is undecided, since the lowest states are too close to rank with confidence.", "The gap depends on the order: in r²SCAN and on the same k-points, another state, with opposed spins and no net moment, has a gap that is 0.06 eV wider.", "Without a U, the gap in r²SCAN of a compound with moments on an open d shell can be several times too narrow.", "By the formula's charges, its Os has four 5d electrons, and in an octahedron spin–orbit coupling usually leaves such an ion with no moment (J = 0). So the real crystal may well have no moments on Os, and no order of them. In our tests K₂OsBr₆ and Ba₂YIrO₆ kept their moments even with the coupling, though both are really non-magnetic (Warzanowski et al., doi:10.1103/PhysRevB.108.125120, 2023; and Hammerath et al., arXiv:1707.06027, 2017)."]}, "run_times": {"this_property": ["HSE06 single point (22 atoms, 16 k-points, spin-polarised): 20 s on 16 vCPUs (AMD EPYC).", "r²SCAN single point with independent-particle optics (22 atoms, 108 k-points, 191 bands, k·p interpolation between the k-points, spin-polarised): 71 s on 16 vCPUs (AMD EPYC).", "r²SCAN single point with independent-particle optics (22 atoms, 108 k-points, 1 k-point for the optics, 42 empty bands, spin-polarised): 36 s on 16 vCPUs (Intel Xeon).", "Together these used 34 vCPU-minutes."]}}